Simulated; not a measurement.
{"formula": "YbAgGe", "space_group": "P-62m", "property": "the elastic constants, and the bulk, shear and Young's moduli", "method": {"name": "small strains, starting from the crystal as relaxed in LDA", "program": "our DFT code", "run_in": "LDA", "as_run": ["Our DFT code strained the relaxed crystal, in LDA."], "in_general": "The cell is strained slightly along each independent direction, its atoms are relaxed, and the elastic constants are read from the stresses, in the ground state's own method and magnetic order. The moduli are Hill's means for a dense polycrystal at 0 K. They say how a perfect crystal gives at first, and nothing of when it yields or breaks. Our DFT code, VASP or ABINIT gives the forces and stresses, and our own scripts fit the constants to them. Outside our DFT code they also relax the atoms, and they correct VASP's stress for its cutoff."}, "notes": ["Our DFT code strained the relaxed crystal, in LDA."], "structure": {"cell": {"a": 6.903, "c": 4.169}, "sites": [["Yb", "3f", 0.4222, 0, 0], ["Ag", "3g", 0.7543, 0, 0.5], ["Ge", "1a", 0, 0, 0], ["Ge", "2d", "1/3", "2/3", 0.5]], "relaxed_in": "LDA", "starting_structure": "a measured one from the Crystallography Open Database"}, "values": {"bulk_modulus_in_GPa": 90, "shear_modulus_in_GPa": 40, "Young's_modulus_in_GPa": 106}, "notes_on_the_results": {"notes": ["Elastic constants in GPa (atoms relaxed under strains of about 2%, x along a and y in the plane of a and b): C₁₁ = 134, C₁₂ = 57.9, C₁₃ = 77.2, C₃₃ = 122, C₄₄ = 60.1.", "A polycrystal, by Hill's mean: bulk modulus 90.4 GPa, shear modulus 40.5 GPa, Young's modulus 106 GPa, Poisson's ratio 0.31."]}, "run_times": {"this_calculation": ["Our DFT code, LDA relaxation in a fixed cell for the elastic constants, 4 runs (9 atoms, 1,600 k-points): from 51 s (4 steps) to 11 min (5 steps) on 16 vCPUs, summing to 22 min."]}}